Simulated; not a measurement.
{"material": "RuSb on 4H-SiC(000-1)", "family": "contacts to silicon carbide", "design": {"semiconductor": "4H-SiC", "face": "(000-1)", "contact": "RuSb"}, "name": "RuSb on 4H-SiC(000-1)", "semiconductor": "4H-SiC", "semiconductor_face": "(000-1)", "contact": "RuSb", "contact_structure": "relaxed from COD 9009912", "contact_space_group": "Pnma", "spin": "none, so any magnetic order is left out", "terminating_element": null, "segregated_element": null, "method": "Periodic cells of alternating semiconductor and contact, each with two interfaces and its own orientation of the contact, which takes the strain. The learned potential PET-MAD chose each cell's endings and arrangement. Our DFT code then relaxed all but the semiconductor's middle in r²SCAN (PAW, 480 eV). A barrier joins r²SCAN's Fermi level to the bulk's HSE06 band edges through the electrostatic potential in that middle, with spin–orbit coupling in the valence edge. It is the named face's, and the interface energy is the mean of that face's and the opposite one's. The interface energy is against the bulk semiconductor and the strained contact, whose strain energy is the learned potential's, at the chemical potentials given, which are in the middle of any range that is left free, and against the pure element for any added atoms. That with no reservoir has each cell at the potentials that favour it least, of those that the two crystals allow. A relaxation has settled once its forces are under 0.12 eV/Å and the next step promises under 0.03 eV, or once they are under 0.35 eV/Å and two steps have gained under 0.03 eV.", "check_against_measurements": {"summary": "This method failed its comparison with measurements on such contacts. Against 8 published barriers of cleanly laid or reacted contacts on bare 6H-SiC, it was 0.39 eV off (root mean square), and 0.18 eV too high on average. Seven more, on oxygen-covered 3C-SiC, were 0.71 eV too low. Over all 15, the difference between two contacts was 0.51 eV off, which is worse than the 0.41 eV of predicting none, and had the right sign in only 12 of 23 pairs that differ by 0.2 eV or more. Most compounds, and interface energies, are unchecked. The calculated gaps are 0.11 to 0.14 eV under the measured ones in Hara's thesis (Kyoto University). So these values are this method's, and aren't known to be a real contact's.", "properties": {}}, "notes": ["on this polar face the barrier is rough, as the potential's slope in the semiconductor's middle is followed in a straight line to the face", "every interface is clean and at 0 K; the search lets the outer 3 to 4 Å of each crystal mix, which for a reactive metal can take up most or all of the contact, as that may be only 11 Å thick", "the search is short and can miss the lowest arrangement, and the barriers have no image lowering or band bending", "the k-mesh is shifted to leave out the zone's centre, so states at a band's very edge aren't sampled; a negative barrier means that the Fermi level lies in the band, and its size is rough", "VASP supplied the band edges' small steps from the k-mesh to the true extrema, and the spin–orbit shift", "the search could add or remove outer atoms, so the element that meets the contact needn't be the one that usually ends this face"], "electron_barrier_eV": 1.55, "hole_barrier_eV": 1.59, "hse06_band_gap_eV": 3.14, "interface_energy_J_per_m2": 1.21, "interface_energy_with_no_reservoir_J_per_m2": 1.6, "values_are": "means over the cells", "cells_without_a_result": 0, "barrier_standard_error_eV": 0.18, "barrier_standard_error_is": "from these cells' scatter", "chemical_potentials_against_the_elements_eV": {"Si": -0.36, "C": -0.36, "Ru": -0.15, "Sb": -0.15}, "cells": [{"contact_face": "(001)", "contact_strains_percent": [4.7, -7.0], "area_angstrom2": 65.5, "formula": "C72Ru27Sb24Si79", "electron_barrier_eV": 1.79, "hole_barrier_eV": 1.35, "interface_energy_J_per_m2": 1.48, "rough_electron_barrier_at_the_opposite_face_eV": 0.91, "k_mesh": [4, 4, 1], "largest_force_eV_per_angstrom": 0.106, "relaxation_settled": true, "thickest_mixed_layer_angstrom": 0.0, "contact_atoms": 51, "contact_atoms_over_3.6_angstrom_from_the_semiconductors": 34, "structure_from_the_learned_potential": {"lattice_angstrom": [[6.152, 0.0, 0.0], [0.0, 10.655, 0.0], [-1.906, -2.758, 38.846]], "species": ["Ru", "Ru", "Ru", "Sb", "Sb", "Sb", "Sb", "Sb", "Sb", "Ru", "Ru", "Ru", "Si", "Si", "Si", "Si", "Si", "Si", "Si", "Si", "C", "C", "C", "C", "C", "C", "C", "C", "Si", "Si", "Si", "Si", "Si", "Si", "Si", "Si", "C", "C", "C", "C", "C", "C", "C", "C", "Si", "Si", "Si", "Si", "Si", "Si", "Si", "Si", "C", "C", "C", "C", "C", "C", "C", "C", "Si", "Si", "Si", "Si", "Si", "Si", "Si", "Si", "C", "C", "C", "C", "C", "C", "C", "C", "Si", "Si", "Si", "Si", "Si", "Si", "Si", "Si", "C", "C", "C", "C", "C", "C", "C", "C", "Si", "Si", "Si", "Si", "Si", "Si", "Si", "Si", "C", "C", "C", "C", "C", "C", "C", "C", "Si", "Si", "Si", "Si", "Si", "Si", "Si", "Si", "C", "C", "C", "C", "C", "C", "C", "C", "Si", "Si", "Si", "Si", "Si", "Si", "Si", "Si", "C", "C", "C", "C", "C", "C", "C", "C", "Si", "Si", "Si", "Si", "Si", "Si", "Si", "Si", "C", "C", "C", "C", "C", "C", "C", "C", "Si", "Si", "Si", "Si", "Si", "Si", "Si", "Ru", "Ru", "Ru", "Ru", "Ru", "Ru", "Sb", "Sb", "Sb", "Sb", "Sb", "Sb", "Ru", "Ru", "Ru", "Ru", "Ru", "Ru", "Sb", "Sb", "Sb", "Sb", "Sb", "Sb", "Ru", "Ru", "Ru", "Ru", "Ru", "Ru", "Sb", "Sb", "Sb", "Sb", "Sb", "Sb", "Ru", "Ru", "Ru"], "cartesian_positions_angstrom": [[3.327, 8.242, -14.881], [3.373, 4.407, -14.82], [3.231, 0.981, -14.811], [1.511, 2.874, -13.9], [1.846, 6.339, -13.828], [1.459, 9.728, -13.913], [5.081, 7.758, -13.081], [5.177, 4.876, -12.913], [4.812, 1.022, -12.81], [1.236, 0.936, -12.044], [3.267, 3.335, -11.956], [3.132, 9.131, -11.954], [3.056, 5.264, -10.464], [1.581, 8.03, -10.473], [6.123, 5.309, -10.442], [1.505, 2.693, -10.383], [4.606, 8.012, -10.356], [3.099, 0.075, -10.323], [-0.013, 10.642, -10.329], [4.645, 2.638, -10.267], [1.525, 6.218, -9.893], [4.583, 6.208, -9.841], [0.016, 8.862, -9.798], [0.002, 3.574, -9.748], [1.538, 0.911, -9.74], [3.082, 8.906, -9.716], [3.062, 3.539, -9.71], [4.637, 0.886, -9.676], [1.537, 6.218, -7.935], [4.602, 6.21, -7.908], [0.008, 8.873, -7.882], [0.007, 3.564, -7.852], [3.077, 8.894, -7.854], [3.08, 3.544, -7.845], [1.53, 0.897, -7.838], [4.619, 0.885, -7.806], [-0.002, 7.093, -7.294], [3.068, 7.105, -7.289], [1.544, 4.453, -7.268], [4.613, 4.445, -7.257], [1.534, 9.772, -7.253], [4.625, 9.757, -7.24], [3.071, 1.773, -7.231], [0.003, 1.788, -7.231], [3.072, 7.102, -5.367], [4.619, 9.761, -5.344], [3.074, 1.777, -5.335], [4.614, 4.447, -5.351], [0.001, 7.101, -5.369], [1.536, 9.767, -5.348], [0.003, 1.783, -5.334], [1.54, 4.45, -5.356], [4.612, 6.221, -4.734], [0.003, 8.874, -4.727], [4.615, 0.887, -4.721], [0.002, 3.56, -4.726], [1.537, 6.22, -4.732], [3.075, 8.877, -4.73], [1.538, 0.887, -4.718], [3.075, 3.556, -4.726], [4.614, 6.215, -2.832], [0.0, 8.879, -2.832], [4.614, 0.888, -2.832], [0.0, 3.552, -2.832], [1.538, 6.215, -2.832], [3.076, 8.879, -2.832], [1.538, 0.888, -2.832], [3.076, 3.552, -2.832], [6.152, 5.327, -2.209], [1.538, 7.991, -2.209], [0.0, 0.0, -2.209], [1.538, 2.664, -2.209], [3.076, 5.327, -2.209], [4.614, 7.991, -2.209], [3.076, 10.655, -2.209], [4.614, 2.664, -2.209], [6.152, 5.327, -0.315], [1.538, 7.991, -0.315], [0.0, 0.0, -0.315], [1.538, 2.664, -0.315], [3.076, 5.327, -0.315], [4.614, 7.991, -0.315], [3.076, 10.655, -0.315], [4.614, 2.664, -0.315], [4.614, 6.215, 0.315], [0.0, 8.879, 0.315], [4.614, 0.888, 0.315], [0.0, 3.552, 0.315], [1.538, 6.215, 0.315], [3.076, 8.879, 0.315], [1.538, 0.888, 0.315], [3.076, 3.552, 0.315], [4.614, 6.215, 2.203], [0.0, 8.879, 2.203], [4.614, 0.888, 2.203], [0.0, 3.552, 2.203], [1.538, 6.215, 2.203], [3.076, 8.879, 2.203], [1.538, 0.888, 2.203], [3.076, 3.552, 2.203], [3.076, 7.103, 2.826], [4.614, 9.767, 2.826], [3.076, 1.776, 2.826], [4.614, 4.44, 2.826], [0.0, 7.103, 2.826], [1.538, 9.767, 2.826], [0.0, 1.776, 2.826], [1.538, 4.44, 2.826], [3.075, 7.108, 4.726], [4.612, 9.759, 4.735], [3.076, 1.77, 4.721], [4.615, 4.444, 4.712], [0.0, 7.108, 4.724], [1.538, 9.764, 4.735], [-0.001, 1.77, 4.722], [1.538, 4.446, 4.714], [4.615, 6.222, 5.347], [0.001, 8.875, 5.379], [4.612, 0.877, 5.359], [0.001, 3.553, 5.326], [1.536, 6.224, 5.354], [3.072, 8.876, 5.382], [1.538, 0.883, 5.362], [3.076, 3.553, 5.327], [3.08, 3.551, 7.203], [0.001, 3.552, 7.203], [4.617, 6.224, 7.235], [1.533, 6.223, 7.247], [4.611, 0.872, 7.253], [1.539, 0.88, 7.258], [0.001, 8.87, 7.286], [3.067, 8.874, 7.291], [4.617, 2.659, 7.808], [3.08, 5.328, 7.818], [1.541, 2.673, 7.818], [6.148, 5.322, 7.833], [0.001, 10.647, 7.897], [4.608, 7.989, 7.915], [3.072, 10.65, 7.916], [1.533, 7.983, 7.944], [4.642, 2.676, 9.687], [3.088, 5.31, 9.692], [1.532, 2.708, 9.701], [6.145, 5.286, 9.727], [0.003, 0.009, 9.802], [4.601, 7.982, 9.835], [3.065, 0.003, 9.842], [1.53, 7.963, 9.888], [3.106, 3.544, 10.294], [6.145, 3.538, 10.346], [1.541, 6.131, 10.361], [4.617, 6.18, 10.364], [4.614, 0.921, 10.366], [1.53, 0.956, 10.369], [6.125, 8.887, 10.485], [3.074, 8.874, 10.507], [3.348, 3.729, 12.153], [1.38, 1.518, 12.16], [1.563, 5.509, 12.174], [4.747, 1.294, 12.189], [4.62, 5.798, 12.213], [6.023, 8.918, 12.393], [3.102, 8.855, 12.449], [5.957, 3.489, 12.596], [1.454, 7.404, 13.525], [1.534, 10.342, 13.623], [3.105, 2.047, 13.683], [4.535, 10.328, 13.831], [4.561, 7.422, 13.827], [6.183, 5.348, 14.676], [0.106, 1.793, 14.757], [0.139, 8.862, 15.229], [2.711, 7.146, 15.79], [3.013, 3.63, 15.811], [2.64, -0.078, 16.0], [4.435, 8.848, 16.929], [4.484, 1.581, 16.662], [4.513, 5.552, 16.703], [1.441, 8.721, 17.519], [1.418, 1.98, 17.2], [1.426, 5.292, 17.202], [5.787, 7.05, 18.364], [5.883, 0.03, 18.251], [5.689, 3.574, 18.12], [3.362, 8.897, 19.374], [3.256, 1.785, 19.112], [3.19, 5.32, 19.178], [1.498, 7.157, 20.163], [1.498, 0.031, 20.132], [1.429, 3.48, 20.028], [4.564, 6.962, 20.763], [4.558, 0.175, 20.74], [4.518, 3.536, 20.656], [0.084, 8.908, 21.601], [0.217, 1.808, 21.646], [0.24, 5.275, 21.554], [2.741, 7.173, 22.566], [2.748, -0.032, 22.57], [2.635, 3.544, 22.533], [4.5, 8.896, 23.67], [4.51, 1.933, 23.576], [4.513, 5.183, 23.471]]}, "structure_relaxed_in_r2scan": {"lattice_angstrom": [[6.152, 0.0, 0.0], [0.0, 10.655, 0.0], [-1.895, -2.865, 38.781]], "species": ["Ru", "Ru", "Ru", "Sb", "Sb", "Sb", "Sb", "Sb", "Sb", "Ru", "Ru", "Ru", "Si", "Si", "Si", "Si", "Si", "Si", "Si", "Si", "C", "C", "C", "C", "C", "C", "C", "C", "Si", "Si", "Si", "Si", "Si", "Si", "Si", "Si", "C", "C", "C", "C", "C", "C", "C", "C", "Si", "Si", "Si", "Si", "Si", "Si", "Si", "Si", "C", "C", "C", "C", "C", "C", "C", "C", "Si", "Si", "Si", "Si", "Si", "Si", "Si", "Si", "C", "C", "C", "C", "C", "C", "C", "C", "Si", "Si", "Si", "Si", "Si", "Si", "Si", "Si", "C", "C", "C", "C", "C", "C", "C", "C", "Si", "Si", "Si", "Si", "Si", "Si", "Si", "Si", "C", "C", "C", "C", "C", "C", "C", "C", "Si", "Si", "Si", "Si", "Si", "Si", "Si", "Si", "C", "C", "C", "C", "C", "C", "C", "C", "Si", "Si", "Si", "Si", "Si", "Si", "Si", "Si", "C", "C", "C", "C", "C", "C", "C", "C", "Si", "Si", "Si", "Si", "Si", "Si", "Si", "Si", "C", "C", "C", "C", "C", "C", "C", "C", "Si", "Si", "Si", "Si", "Si", "Si", "Si", "Ru", "Ru", "Ru", "Ru", "Ru", "Ru", "Sb", "Sb", "Sb", "Sb", "Sb", "Sb", "Ru", "Ru", "Ru", "Ru", "Ru", "Ru", "Sb", "Sb", "Sb", "Sb", "Sb", "Sb", "Ru", "Ru", "Ru", "Ru", "Ru", "Ru", "Sb", "Sb", "Sb", "Sb", "Sb", "Sb", "Ru", "Ru", "Ru"], "cartesian_positions_angstrom": [[3.305, 7.964, -14.907], [3.304, 4.69, -14.818], [3.224, 1.407, -14.753], [1.391, 3.038, -13.876], [1.719, 6.456, -13.567], [1.753, 9.858, -14.041], [5.125, 7.814, -13.111], [5.132, 4.943, -12.885], [4.792, 0.842, -12.82], [1.216, 0.976, -12.058], [3.212, 3.403, -11.965], [3.175, 9.099, -11.923], [3.057, 5.271, -10.442], [1.573, 7.998, -10.476], [6.141, 5.293, -10.444], [1.507, 2.68, -10.39], [4.605, 7.993, -10.354], [3.092, 0.052, -10.291], [-0.013, 10.63, -10.349], [4.657, 2.622, -10.331], [1.529, 6.207, -9.855], [4.598, 6.198, -9.825], [0.015, 8.854, -9.796], [0.004, 3.556, -9.748], [1.532, 0.895, -9.746], [3.074, 8.883, -9.717], [3.08, 3.523, -9.736], [4.636, 0.88, -9.678], [1.536, 6.213, -7.926], [4.606, 6.208, -7.908], [0.008, 8.871, -7.887], [0.004, 3.555, -7.865], [3.078, 8.887, -7.862], [3.08, 3.54, -7.873], [1.527, 0.895, -7.854], [4.618, 0.883, -7.817], [-0.001, 7.095, -7.279], [3.071, 7.102, -7.276], [1.545, 4.445, -7.265], [4.612, 4.441, -7.259], [1.536, 9.771, -7.252], [4.623, 9.757, -7.236], [3.068, 1.773, -7.236], [0.002, 1.785, -7.228], [3.073, 7.1, -5.367], [4.618, 9.76, -5.346], [3.072, 1.776, -5.342], [4.613, 4.442, -5.358], [0.0, 7.099, -5.368], [1.536, 9.766, -5.352], [0.002, 1.78, -5.339], [1.54, 4.444, -5.361], [4.612, 6.216, -4.731], [0.003, 8.873, -4.725], [4.613, 0.886, -4.722], [0.001, 3.556, -4.725], [1.537, 6.215, -4.731], [3.075, 8.875, -4.728], [1.537, 0.885, -4.718], [3.076, 3.553, -4.725], [4.614, 6.215, -2.832], [0.0, 8.879, -2.832], [4.614, 0.888, -2.832], [0.0, 3.552, -2.832], [1.538, 6.215, -2.832], [3.076, 8.879, -2.832], [1.538, 0.888, -2.832], [3.076, 3.552, -2.832], [6.152, 5.327, -2.209], [1.538, 7.991, -2.209], [0.0, 0.0, -2.209], [1.538, 2.664, -2.209], [3.076, 5.327, -2.209], [4.614, 7.991, -2.209], [3.076, 10.655, -2.209], [4.614, 2.664, -2.209], [6.152, 5.327, -0.315], [1.538, 7.991, -0.315], [0.0, 0.0, -0.315], [1.538, 2.664, -0.315], [3.076, 5.327, -0.315], [4.614, 7.991, -0.315], [3.076, 10.655, -0.315], [4.614, 2.664, -0.315], [4.614, 6.215, 0.315], [0.0, 8.879, 0.315], [4.614, 0.888, 0.315], [0.0, 3.552, 0.315], [1.538, 6.215, 0.315], [3.076, 8.879, 0.315], [1.538, 0.888, 0.315], [3.076, 3.552, 0.315], [4.614, 6.215, 2.203], [0.0, 8.879, 2.203], [4.614, 0.888, 2.203], [0.0, 3.552, 2.203], [1.538, 6.215, 2.203], [3.076, 8.879, 2.203], [1.538, 0.888, 2.203], [3.076, 3.552, 2.203], [3.076, 7.103, 2.826], [4.614, 9.767, 2.826], [3.076, 1.776, 2.826], [4.614, 4.44, 2.826], [0.0, 7.103, 2.826], [1.538, 9.767, 2.826], [0.0, 1.776, 2.826], [1.538, 4.44, 2.826], [3.072, 7.107, 4.729], [4.611, 9.758, 4.738], [3.074, 1.77, 4.725], [4.611, 4.444, 4.717], [-0.002, 7.106, 4.728], [1.536, 9.761, 4.736], [-0.002, 1.77, 4.726], [1.535, 4.445, 4.717], [4.611, 6.221, 5.349], [-0.0, 8.873, 5.38], [4.61, 0.875, 5.358], [-0.003, 3.553, 5.329], [1.534, 6.222, 5.354], [3.07, 8.874, 5.382], [1.537, 0.88, 5.358], [3.072, 3.553, 5.329], [3.07, 3.548, 7.209], [-0.007, 3.551, 7.209], [4.61, 6.224, 7.242], [1.528, 6.224, 7.25], [4.607, 0.872, 7.256], [1.539, 0.88, 7.256], [0.001, 8.871, 7.292], [3.064, 8.874, 7.297], [4.608, 2.656, 7.8], [3.068, 5.326, 7.826], [1.529, 2.666, 7.82], [6.144, 5.324, 7.837], [0.006, 10.65, 7.899], [4.608, 7.989, 7.913], [3.066, 10.649, 7.92], [1.532, 7.98, 7.954], [4.62, 2.677, 9.675], [3.07, 5.308, 9.704], [1.514, 2.702, 9.705], [6.131, 5.29, 9.732], [0.014, 0.021, 9.806], [4.598, 7.984, 9.83], [3.064, 0.013, 9.852], [1.532, 7.964, 9.908], [3.086, 3.538, 10.283], [6.117, 3.542, 10.319], [1.523, 6.137, 10.426], [4.6, 6.182, 10.363], [4.62, 0.924, 10.348], [1.537, 0.966, 10.43], [6.126, 8.892, 10.479], [3.082, 8.881, 10.509], [3.324, 3.697, 12.159], [1.438, 1.655, 12.244], [1.536, 5.352, 12.218], [4.816, 1.26, 12.152], [4.632, 5.762, 12.194], [5.993, 8.934, 12.378], [3.178, 8.851, 12.44], [5.884, 3.5, 12.529], [1.455, 7.414, 13.401], [1.596, 10.36, 13.59], [3.302, 2.0, 13.711], [4.576, 10.287, 13.787], [4.597, 7.392, 13.801], [6.2, 5.326, 14.635], [0.141, 1.824, 14.725], [0.164, 8.842, 15.177], [2.716, 7.144, 15.702], [3.105, 3.653, 15.753], [2.623, -0.062, 15.99], [4.483, 8.818, 16.912], [4.5, 1.511, 16.604], [4.541, 5.637, 16.658], [1.475, 8.669, 17.449], [1.417, 2.086, 17.088], [1.447, 5.318, 17.131], [5.798, 7.054, 18.394], [5.965, 0.026, 18.169], [5.642, 3.598, 18.009], [3.421, 8.908, 19.356], [3.261, 1.749, 18.99], [3.149, 5.352, 19.158], [1.487, 7.292, 20.194], [1.492, -0.018, 20.108], [1.432, 3.418, 19.89], [4.523, 6.957, 20.794], [4.542, 0.234, 20.724], [4.54, 3.5, 20.512], [0.036, 8.945, 21.606], [0.235, 1.826, 21.582], [0.26, 5.252, 21.425], [2.612, 7.131, 22.641], [2.794, 0.079, 22.569], [2.702, 3.518, 22.314], [4.473, 8.79, 23.682], [4.52, 2.034, 23.506], [4.532, 5.217, 23.404]]}}, {"contact_face": "(100)", "contact_strains_percent": [6.8, 6.6], "area_angstrom2": 57.4, "formula": "C56Ru18Sb16Si63", "electron_barrier_eV": 1.64, "hole_barrier_eV": 1.49, "interface_energy_J_per_m2": 1.14, "rough_electron_barrier_at_the_opposite_face_eV": 0.99, "k_mesh": [4, 4, 1], "largest_force_eV_per_angstrom": 0.041, "relaxation_settled": true, "thickest_mixed_layer_angstrom": 0.0, "contact_atoms": 34, "contact_atoms_over_3.6_angstrom_from_the_semiconductors": 20, "structure_from_the_learned_potential": {"lattice_angstrom": [[6.152, 5.327, 0.0], [-7.689, 2.664, 0.0], [-4.138, 0.633, 33.823]], "species": ["Ru", "Ru", "Ru", "Ru", "Sb", "Sb", "Sb", "Sb", "Ru", "Si", "Si", "Si", "Si", "Si", "Si", "Si", "C", "C", "C", "C", "C", "C", "C", "Si", "Si", "Si", "Si", "Si", "Si", "Si", "C", "C", "C", "C", "C", "C", "C", "Si", "Si", "Si", "Si", "Si", "Si", "Si", "C", "C", "C", "C", "C", "C", "C", "Si", "Si", "Si", "Si", "Si", "Si", "Si", "C", "C", "C", "C", "C", "C", "C", "Si", "Si", "Si", "Si", "Si", "Si", "Si", "C", "C", "C", "C", "C", "C", "C", "Si", "Si", "Si", "Si", "Si", "Si", "Si", "C", "C", "C", "C", "C", "C", "C", "Si", "Si", "Si", "Si", "Si", "Si", "Si", "C", "C", "C", "C", "C", "C", "C", "Si", "Si", "Si", "Si", "Si", "Si", "Si", "C", "C", "C", "C", "C", "C", "C", "Si", "Si", "Si", "Si", "Si", "Si", "Si", "Ru", "Ru", "Ru", "Ru", "Ru", "Sb", "Sb", "Sb", "Sb", "Ru", "Ru", "Ru", "Ru", "Sb", "Sb", "Sb", "Sb", "Ru", "Ru", "Ru", "Ru", "Sb", "Sb", "Sb", "Sb"], "cartesian_positions_angstrom": [[-0.017, 1.784, -14.32], [-0.596, 5.592, -14.139], [-4.061, 3.035, -14.166], [3.138, 4.685, -14.135], [-3.068, 5.324, -13.076], [1.083, 3.712, -12.864], [-2.21, 1.772, -12.858], [-6.557, 2.536, -12.882], [1.54, 6.224, -11.932], [-3.074, 5.33, -10.417], [1.52, 2.709, -10.422], [-1.564, 2.63, -10.418], [-7.642, 2.661, -10.429], [0.008, 5.334, -10.337], [3.073, 5.335, -10.339], [-4.613, 2.662, -10.337], [3.078, 3.553, -9.793], [-3.075, 3.557, -9.788], [-1.539, 6.218, -9.792], [-6.14, 3.591, -9.78], [-0.036, 3.548, -9.778], [-1.511, 0.861, -9.778], [1.539, 6.219, -9.682], [3.075, 3.552, -7.876], [-3.073, 3.554, -7.874], [-1.539, 6.22, -7.877], [-6.15, 3.566, -7.872], [-0.011, 3.55, -7.869], [-1.527, 0.882, -7.87], [1.539, 6.218, -7.827], [-1.54, 4.446, -7.26], [-4.61, 4.442, -7.261], [4.612, 4.437, -7.261], [-0.005, 7.114, -7.257], [-3.066, 1.778, -7.256], [1.534, 4.433, -7.256], [-0.0, 1.778, -7.256], [-0.0, 1.778, -5.351], [1.537, 4.437, -5.348], [-4.613, 4.442, -5.352], [4.613, 4.44, -5.352], [-3.071, 1.78, -5.348], [-1.539, 4.443, -5.352], [-0.004, 7.109, -5.349], [-6.151, 3.555, -4.726], [3.076, 3.552, -4.726], [-3.076, 3.554, -4.726], [-1.539, 6.217, -4.726], [-1.537, 0.888, -4.726], [-0.002, 3.553, -4.726], [1.538, 6.217, -4.73], [-6.152, 3.552, -2.832], [3.076, 3.552, -2.832], [-3.076, 3.552, -2.832], [-1.538, 6.215, -2.832], [-1.538, 0.888, -2.832], [0.0, 3.552, -2.832], [1.538, 6.215, -2.832], [-4.614, 2.664, -2.209], [-3.076, 5.327, -2.209], [-1.538, 2.664, -2.209], [0.0, 5.327, -2.209], [0.0, 0.0, -2.209], [1.538, 2.664, -2.209], [3.076, 5.327, -2.209], [-4.614, 2.664, -0.315], [-3.076, 5.327, -0.315], [-1.538, 2.664, -0.315], [0.0, 5.327, -0.315], [0.0, 0.0, -0.315], [1.538, 2.664, -0.315], [3.076, 5.327, -0.315], [-6.152, 3.552, 0.315], [3.076, 3.552, 0.315], [-3.076, 3.552, 0.315], [-1.538, 6.215, 0.315], [-1.538, 0.888, 0.315], [0.0, 3.552, 0.315], [1.538, 6.215, 0.315], [-6.152, 3.552, 2.203], [3.076, 3.552, 2.203], [-3.076, 3.552, 2.203], [-1.538, 6.215, 2.203], [-1.538, 0.888, 2.203], [0.0, 3.552, 2.203], [1.538, 6.215, 2.203], [0.0, 1.776, 2.826], [1.538, 4.44, 2.826], [-4.614, 4.44, 2.826], [4.614, 4.44, 2.826], [-3.076, 1.776, 2.826], [-1.538, 4.44, 2.826], [0.0, 7.103, 2.826], [0.002, 1.784, 4.71], [1.538, 4.442, 4.721], [-4.615, 4.441, 4.71], [4.623, 4.434, 4.729], [-3.082, 1.776, 4.721], [-1.54, 4.441, 4.732], [-0.005, 7.09, 4.73], [-6.154, 3.547, 5.321], [3.078, 3.551, 5.346], [-3.085, 3.556, 5.354], [-1.536, 6.199, 5.411], [-1.531, 0.895, 5.325], [0.0, 3.559, 5.364], [1.536, 6.208, 5.367], [-6.152, 3.535, 7.192], [-1.523, 0.898, 7.195], [3.073, 3.561, 7.232], [-3.11, 3.563, 7.243], [0.005, 3.562, 7.262], [1.554, 6.201, 7.272], [-1.533, 6.189, 7.348], [1.535, 2.642, 7.812], [-7.675, 2.676, 7.832], [3.116, 5.341, 7.829], [-1.557, 2.682, 7.829], [-4.64, 2.644, 7.835], [-3.132, 5.33, 7.943], [0.053, 5.306, 7.98], [1.618, 2.419, 9.658], [3.5, 5.381, 9.677], [-1.64, 2.759, 9.683], [5.946, 5.39, 9.702], [-4.773, 2.835, 9.706], [-3.48, 5.18, 9.853], [0.257, 5.248, 9.938], [2.41, 3.99, 11.149], [-3.273, 1.811, 11.136], [-1.645, 4.585, 11.168], [-0.082, 1.896, 11.188], [-0.195, 7.229, 11.296], [-2.716, 6.746, 12.454], [-5.674, 4.267, 12.757], [1.247, 5.501, 12.93], [-1.809, 2.83, 13.135], [-0.262, 0.79, 13.973], [-1.112, 5.274, 14.056], [-4.29, 2.454, 14.009], [2.931, 3.683, 14.132], [0.49, 3.267, 15.3], [-3.327, 4.616, 15.6], [-0.312, 7.319, 15.668], [3.551, 5.948, 15.47], [2.711, 3.711, 16.871], [-0.954, 4.982, 16.868], [-0.35, 1.216, 16.853], [-4.083, 2.382, 16.802], [1.315, 5.439, 18.29], [-2.592, 6.847, 18.058], [-5.77, 4.17, 18.232], [-1.798, 2.957, 18.331]]}, "structure_relaxed_in_r2scan": {"lattice_angstrom": [[6.152, 5.327, 0.0], [-7.689, 2.664, 0.0], [-4.161, 0.66, 33.826]], "species": ["Ru", "Ru", "Ru", "Ru", "Sb", "Sb", "Sb", "Sb", "Ru", "Si", "Si", "Si", "Si", "Si", "Si", "Si", "C", "C", "C", "C", "C", "C", "C", "Si", "Si", "Si", "Si", "Si", "Si", "Si", "C", "C", "C", "C", "C", "C", "C", "Si", "Si", "Si", "Si", "Si", "Si", "Si", "C", "C", "C", "C", "C", "C", "C", "Si", "Si", "Si", "Si", "Si", "Si", "Si", "C", "C", "C", "C", "C", "C", "C", "Si", "Si", "Si", "Si", "Si", "Si", "Si", "C", "C", "C", "C", "C", "C", "C", "Si", "Si", "Si", "Si", "Si", "Si", "Si", "C", "C", "C", "C", "C", "C", "C", "Si", "Si", "Si", "Si", "Si", "Si", "Si", "C", "C", "C", "C", "C", "C", "C", "Si", "Si", "Si", "Si", "Si", "Si", "Si", "C", "C", "C", "C", "C", "C", "C", "Si", "Si", "Si", "Si", "Si", "Si", "Si", "Ru", "Ru", "Ru", "Ru", "Ru", "Sb", "Sb", "Sb", "Sb", "Ru", "Ru", "Ru", "Ru", "Sb", "Sb", "Sb", "Sb", "Ru", "Ru", "Ru", "Ru", "Sb", "Sb", "Sb", "Sb"], "cartesian_positions_angstrom": [[-0.066, 1.85, -14.376], [-0.528, 5.45, -13.986], [-4.084, 3.019, -14.092], [3.057, 4.75, -14.077], [-3.076, 5.337, -13.068], [1.083, 3.659, -12.813], [-2.198, 1.804, -12.834], [-6.578, 2.521, -12.946], [1.557, 6.223, -11.894], [-3.076, 5.329, -10.43], [1.524, 2.703, -10.393], [-1.569, 2.627, -10.401], [-7.642, 2.654, -10.443], [-0.004, 5.324, -10.353], [3.082, 5.329, -10.334], [-4.615, 2.669, -10.343], [3.082, 3.551, -9.777], [-3.079, 3.559, -9.778], [-1.539, 6.214, -9.791], [-6.143, 3.581, -9.772], [-0.035, 3.545, -9.763], [-1.51, 0.858, -9.762], [1.536, 6.216, -9.698], [3.078, 3.552, -7.874], [-3.078, 3.555, -7.877], [-1.538, 6.214, -7.884], [-6.149, 3.564, -7.874], [-0.017, 3.55, -7.869], [-1.526, 0.874, -7.87], [1.538, 6.215, -7.847], [-1.544, 4.443, -7.247], [-4.612, 4.443, -7.247], [4.617, 4.432, -7.247], [-0.003, 7.109, -7.256], [-3.068, 1.776, -7.254], [1.533, 4.434, -7.252], [0.0, 1.776, -7.246], [0.0, 1.776, -5.35], [1.537, 4.437, -5.353], [-4.614, 4.442, -5.351], [4.616, 4.437, -5.351], [-3.072, 1.776, -5.354], [-1.541, 4.44, -5.351], [-0.003, 7.106, -5.355], [-6.151, 3.552, -4.723], [3.076, 3.553, -4.723], [-3.078, 3.55, -4.723], [-1.537, 6.214, -4.722], [-1.538, 0.887, -4.724], [-0.001, 3.552, -4.724], [1.537, 6.216, -4.728], [-6.152, 3.552, -2.832], [3.076, 3.552, -2.832], [-3.076, 3.552, -2.832], [-1.538, 6.215, -2.832], [-1.538, 0.888, -2.832], [0.0, 3.552, -2.832], [1.538, 6.215, -2.832], [-4.614, 2.664, -2.209], [-3.076, 5.327, -2.209], [-1.538, 2.664, -2.209], [0.0, 5.327, -2.209], [0.0, 0.0, -2.209], [1.538, 2.664, -2.209], [3.076, 5.327, -2.209], [-4.614, 2.664, -0.315], [-3.076, 5.327, -0.315], [-1.538, 2.664, -0.315], [0.0, 5.327, -0.315], [0.0, 0.0, -0.315], [1.538, 2.664, -0.315], [3.076, 5.327, -0.315], [-6.152, 3.552, 0.315], [3.076, 3.552, 0.315], [-3.076, 3.552, 0.315], [-1.538, 6.215, 0.315], [-1.538, 0.888, 0.315], [0.0, 3.552, 0.315], [1.538, 6.215, 0.315], [-6.152, 3.552, 2.203], [3.076, 3.552, 2.203], [-3.076, 3.552, 2.203], [-1.538, 6.215, 2.203], [-1.538, 0.888, 2.203], [0.0, 3.552, 2.203], [1.538, 6.215, 2.203], [0.0, 1.776, 2.826], [1.538, 4.44, 2.826], [-4.614, 4.44, 2.826], [4.614, 4.44, 2.826], [-3.076, 1.776, 2.826], [-1.538, 4.44, 2.826], [0.0, 7.103, 2.826], [0.003, 1.784, 4.712], [1.534, 4.442, 4.724], [-4.616, 4.442, 4.712], [4.62, 4.436, 4.731], [-3.084, 1.778, 4.723], [-1.54, 4.442, 4.734], [-0.005, 7.091, 4.731], [-6.153, 3.547, 5.315], [3.074, 3.553, 5.339], [-3.086, 3.558, 5.352], [-1.538, 6.202, 5.403], [-1.532, 0.898, 5.32], [-0.002, 3.557, 5.363], [1.535, 6.209, 5.361], [-6.151, 3.538, 7.186], [-1.528, 0.899, 7.19], [3.066, 3.561, 7.227], [-3.11, 3.563, 7.244], [0.004, 3.554, 7.266], [1.551, 6.204, 7.267], [-1.538, 6.197, 7.34], [1.536, 2.64, 7.82], [-7.676, 2.681, 7.826], [3.112, 5.34, 7.82], [-1.562, 2.68, 7.836], [-4.64, 2.648, 7.836], [-3.136, 5.332, 7.929], [0.049, 5.306, 7.971], [1.638, 2.391, 9.677], [3.498, 5.388, 9.669], [-1.649, 2.757, 9.7], [5.945, 5.415, 9.697], [-4.773, 2.819, 9.715], [-3.473, 5.264, 9.846], [0.167, 5.244, 9.914], [2.445, 3.981, 11.17], [-3.27, 1.789, 11.139], [-1.67, 4.596, 11.177], [-0.095, 1.891, 11.195], [-0.214, 7.211, 11.295], [-2.738, 6.803, 12.48], [-5.691, 4.291, 12.759], [1.177, 5.489, 12.902], [-1.876, 2.882, 13.158], [-0.271, 0.903, 14.02], [-1.182, 5.342, 14.053], [-4.357, 2.436, 13.958], [2.872, 3.709, 14.113], [0.441, 3.3, 15.261], [-3.436, 4.69, 15.622], [-0.333, 7.356, 15.713], [3.506, 5.946, 15.424], [2.537, 3.818, 16.924], [-1.032, 4.971, 16.848], [-0.448, 1.296, 16.902], [-4.021, 2.396, 16.735], [1.182, 5.551, 18.288], [-2.703, 6.876, 17.975], [-5.806, 4.236, 18.185], [-1.842, 3.005, 18.39]]}}, {"contact_face": "(100)", "contact_strains_percent": [-6.8, -7.0], "area_angstrom2": 65.5, "formula": "C72Ru34Sb30Si80", "electron_barrier_eV": 1.21, "hole_barrier_eV": 1.93, "interface_energy_J_per_m2": 1.01, "rough_electron_barrier_at_the_opposite_face_eV": 1.09, "k_mesh": [4, 4, 1], "largest_force_eV_per_angstrom": 0.054, "relaxation_settled": true, "thickest_mixed_layer_angstrom": 0.0, "contact_atoms": 64, "contact_atoms_over_3.6_angstrom_from_the_semiconductors": 47, "structure_from_the_learned_potential": {"lattice_angstrom": [[6.152, 0.0, 0.0], [0.0, 10.655, 0.0], [2.164, -5.162, 42.345]], "species": ["Ru", "Ru", "Ru", "Sb", "Sb", "Sb", "Sb", "Sb", "Sb", "Ru", "Ru", "Ru", "Si", "Si", "Si", "Si", "Si", "Si", "Si", "Si", "C", "C", "C", "C", "C", "C", "C", "C", "Si", "Si", "Si", "Si", "Si", "Si", "Si", "Si", "C", "C", "C", "C", "C", "C", "C", "C", "Si", "Si", "Si", "Si", "Si", "Si", "Si", "Si", "C", "C", "C", "C", "C", "C", "C", "C", "Si", "Si", "Si", "Si", "Si", "Si", "Si", "Si", "C", "C", "C", "C", "C", "C", "C", "C", "Si", "Si", "Si", "Si", "Si", "Si", "Si", "Si", "C", "C", "C", "C", "C", "C", "C", "C", "Si", "Si", "Si", "Si", "Si", "Si", "Si", "Si", "C", "C", "C", "C", "C", "C", "C", "C", "Si", "Si", "Si", "Si", "Si", "Si", "Si", "Si", "C", "C", "C", "C", "C", "C", "C", "C", "Si", "Si", "Si", "Si", "Si", "Si", "Si", "Si", "C", "C", "C", "C", "C", "C", "C", "C", "Si", "Si", "Si", "Si", "Si", "Si", "Si", "Si", "C", "C", "C", "C", "C", "C", "C", "C", "Si", "Si", "Si", "Si", "Si", "Si", "Si", "Si", "Ru", "Ru", "Ru", "Ru", "Ru", "Ru", "Ru", "Sb", "Sb", "Sb", "Sb", "Sb", "Sb", "Ru", "Ru", "Ru", "Ru", "Ru", "Ru", "Sb", "Sb", "Sb", "Sb", "Sb", "Sb", "Ru", "Ru", "Ru", "Ru", "Ru", "Ru", "Sb", "Sb", "Sb", "Sb", "Sb", "Sb", "Ru", "Ru", "Ru", "Ru", "Ru", "Ru", "Sb", "Sb", "Sb", "Sb", "Sb", "Sb", "Ru", "Ru", "Ru"], "cartesian_positions_angstrom": [[3.557, 5.05, -15.008], [3.657, 8.995, -14.886], [3.627, 1.311, -14.972], [1.028, 4.984, -14.11], [1.264, 8.838, -13.752], [1.314, 1.593, -13.678], [4.103, 3.234, -13.266], [4.105, 6.89, -13.256], [4.669, 10.568, -12.953], [0.238, 3.486, -12.014], [1.692, 6.236, -11.962], [3.066, 8.808, -11.885], [6.096, 0.024, -10.492], [4.669, 2.669, -10.413], [3.059, 5.336, -10.361], [3.042, 10.634, -10.349], [6.151, 5.352, -10.434], [1.587, 2.658, -10.353], [1.476, 8.003, -10.322], [4.59, 7.993, -10.309], [1.506, 0.881, -9.82], [3.126, 3.55, -9.8], [4.585, 0.9, -9.796], [0.027, 3.568, -9.748], [4.614, 6.209, -9.794], [6.111, 8.916, -9.795], [1.513, 6.225, -9.698], [3.041, 8.876, -9.666], [1.523, 0.884, -7.89], [4.606, 0.893, -7.885], [3.095, 3.553, -7.881], [0.018, 3.557, -7.865], [4.62, 6.214, -7.875], [6.14, 8.896, -7.872], [1.542, 6.217, -7.84], [3.069, 8.876, -7.818], [3.066, 1.776, -7.276], [-0.006, 1.779, -7.269], [1.554, 4.437, -7.255], [4.627, 4.44, -7.262], [6.149, 7.114, -7.259], [4.609, 9.778, -7.249], [1.525, 9.774, -7.25], [3.083, 7.096, -7.237], [3.079, 7.1, -5.341], [4.613, 9.774, -5.346], [3.072, 1.777, -5.36], [4.618, 4.44, -5.354], [-0.002, 7.108, -5.351], [1.532, 9.772, -5.348], [-0.001, 1.777, -5.357], [1.544, 4.438, -5.351], [4.617, 6.214, -4.724], [-0.003, 8.882, -4.723], [4.611, 0.893, -4.729], [0.003, 3.552, -4.729], [1.536, 6.215, -4.726], [3.074, 8.881, -4.726], [1.536, 0.891, -4.728], [3.08, 3.551, -4.729], [4.614, 6.215, -2.832], [0.0, 8.879, -2.832], [4.614, 0.888, -2.832], [0.0, 3.552, -2.832], [1.538, 6.215, -2.832], [3.076, 8.879, -2.832], [1.538, 0.888, -2.832], [3.076, 3.552, -2.832], [6.152, 5.327, -2.209], [1.538, 7.991, -2.209], [0.0, 0.0, -2.209], [1.538, 2.664, -2.209], [3.076, 5.327, -2.209], [4.614, 7.991, -2.209], [3.076, 10.655, -2.209], [4.614, 2.664, -2.209], [6.152, 5.327, -0.315], [1.538, 7.991, -0.315], [0.0, 0.0, -0.315], [1.538, 2.664, -0.315], [3.076, 5.327, -0.315], [4.614, 7.991, -0.315], [3.076, 10.655, -0.315], [4.614, 2.664, -0.315], [4.614, 6.215, 0.315], [0.0, 8.879, 0.315], [4.614, 0.888, 0.315], [0.0, 3.552, 0.315], [1.538, 6.215, 0.315], [3.076, 8.879, 0.315], [1.538, 0.888, 0.315], [3.076, 3.552, 0.315], [4.614, 6.215, 2.203], [0.0, 8.879, 2.203], [4.614, 0.888, 2.203], [0.0, 3.552, 2.203], [1.538, 6.215, 2.203], [3.076, 8.879, 2.203], [1.538, 0.888, 2.203], [3.076, 3.552, 2.203], [3.076, 7.103, 2.826], [4.614, 9.767, 2.826], [3.076, 1.776, 2.826], [4.614, 4.44, 2.826], [0.0, 7.103, 2.826], [1.538, 9.767, 2.826], [0.0, 1.776, 2.826], [1.538, 4.44, 2.826], [3.076, 7.101, 4.721], [4.613, 9.766, 4.719], [3.076, 1.774, 4.72], [4.614, 4.438, 4.721], [-0.0, 7.102, 4.72], [1.538, 9.767, 4.719], [-0.001, 1.777, 4.722], [1.538, 4.44, 4.721], [4.614, 6.212, 5.356], [0.001, 8.879, 5.352], [4.614, 0.886, 5.356], [0.001, 3.553, 5.359], [1.536, 6.214, 5.356], [3.075, 8.878, 5.351], [1.537, 0.888, 5.355], [3.076, 3.55, 5.354], [0.0, 8.873, 7.236], [3.075, 8.876, 7.233], [1.538, 0.884, 7.24], [3.076, 3.55, 7.237], [4.611, 0.884, 7.24], [1.536, 6.212, 7.242], [0.001, 3.554, 7.246], [4.613, 6.209, 7.243], [-0.002, 10.65, 7.867], [4.612, 7.987, 7.856], [1.541, 7.988, 7.865], [1.541, 2.66, 7.868], [3.074, 10.649, 7.874], [4.613, 2.66, 7.871], [3.072, 5.321, 7.871], [6.152, 5.329, 7.887], [-0.004, 10.644, 9.756], [4.604, 7.981, 9.741], [1.544, 2.661, 9.755], [1.551, 7.982, 9.757], [3.074, 10.64, 9.769], [4.615, 2.662, 9.759], [3.069, 5.331, 9.765], [6.152, 5.341, 9.796], [4.609, 0.883, 10.386], [1.534, 0.882, 10.377], [-0.003, 8.858, 10.362], [0.006, 3.549, 10.377], [4.6, 6.218, 10.39], [3.083, 8.872, 10.401], [3.079, 3.549, 10.401], [1.542, 6.223, 10.42], [4.621, 0.897, 12.26], [1.493, 0.88, 12.248], [-0.002, 8.78, 12.216], [0.039, 3.515, 12.241], [4.382, 6.35, 12.267], [3.086, 3.583, 12.28], [3.12, 8.702, 12.302], [1.707, 6.346, 12.322], [4.691, 9.781, 13.735], [3.049, 1.73, 13.768], [-0.006, 1.775, 13.734], [4.688, 4.497, 13.717], [1.531, 9.731, 13.687], [1.496, 4.493, 13.752], [6.079, 7.022, 13.769], [3.658, 6.904, 15.472], [3.191, 3.624, 15.754], [3.057, 10.422, 15.736], [0.367, 8.64, 15.988], [0.415, 5.32, 16.157], [0.044, 1.706, 16.4], [2.719, 5.516, 17.588], [2.691, 8.419, 17.425], [2.651, 1.696, 17.368], [5.015, 3.789, 17.639], [5.064, 7.001, 17.71], [4.983, 10.179, 17.456], [1.301, 3.534, 18.758], [1.202, 7.055, 19.058], [1.242, 10.406, 18.599], [4.372, 1.604, 19.258], [4.41, 5.28, 19.754], [4.241, 8.812, 19.588], [1.985, 1.466, 20.489], [1.952, 5.186, 20.794], [1.926, 9.049, 20.822], [5.78, 3.193, 20.766], [5.701, 7.222, 21.022], [5.777, 10.637, 20.771], [3.365, 3.282, 21.915], [3.22, 7.097, 22.129], [3.485, 10.696, 22.129], [0.473, 1.644, 22.706], [0.183, 5.136, 22.673], [0.241, 8.972, 22.91], [2.715, 1.778, 24.093], [2.65, 4.996, 23.842], [2.693, 9.014, 24.024], [5.032, 3.269, 24.021], [5.024, 7.001, 24.024], [5.068, 10.85, 24.252], [1.171, 3.5, 25.334], [1.315, 6.973, 25.059], [1.299, 10.67, 25.454], [4.401, 1.885, 26.201], [4.311, 5.228, 25.834], [4.407, 8.711, 25.966], [1.98, 1.928, 27.341], [2.024, 5.403, 27.174], [1.912, 8.506, 27.143]]}, "structure_relaxed_in_r2scan": {"lattice_angstrom": [[6.152, 0.0, 0.0], [0.0, 10.655, 0.0], [2.024, -5.084, 42.389]], "species": ["Ru", "Ru", "Ru", "Sb", "Sb", "Sb", "Sb", "Sb", "Sb", "Ru", "Ru", "Ru", "Si", "Si", "Si", "Si", "Si", "Si", "Si", "Si", "C", "C", "C", "C", "C", "C", "C", "C", "Si", "Si", "Si", "Si", "Si", "Si", "Si", "Si", "C", "C", "C", "C", "C", "C", "C", "C", "Si", "Si", "Si", "Si", "Si", "Si", "Si", "Si", "C", "C", "C", "C", "C", "C", "C", "C", "Si", "Si", "Si", "Si", "Si", "Si", "Si", "Si", "C", "C", "C", "C", "C", "C", "C", "C", "Si", "Si", "Si", "Si", "Si", "Si", "Si", "Si", "C", "C", "C", "C", "C", "C", "C", "C", "Si", "Si", "Si", "Si", "Si", "Si", "Si", "Si", "C", "C", "C", "C", "C", "C", "C", "C", "Si", "Si", "Si", "Si", "Si", "Si", "Si", "Si", "C", "C", "C", "C", "C", "C", "C", "C", "Si", "Si", "Si", "Si", "Si", "Si", "Si", "Si", "C", "C", "C", "C", "C", "C", "C", "C", "Si", "Si", "Si", "Si", "Si", "Si", "Si", "Si", "C", "C", "C", "C", "C", "C", "C", "C", "Si", "Si", "Si", "Si", "Si", "Si", "Si", "Si", "Ru", "Ru", "Ru", "Ru", "Ru", "Ru", "Ru", "Sb", "Sb", "Sb", "Sb", "Sb", "Sb", "Ru", "Ru", "Ru", "Ru", "Ru", "Ru", "Sb", "Sb", "Sb", "Sb", "Sb", "Sb", "Ru", "Ru", "Ru", "Ru", "Ru", "Ru", "Sb", "Sb", "Sb", "Sb", "Sb", "Sb", "Ru", "Ru", "Ru", "Ru", "Ru", "Ru", "Sb", "Sb", "Sb", "Sb", "Sb", "Sb", "Ru", "Ru", "Ru"], "cartesian_positions_angstrom": [[3.675, 5.04, -15.184], [3.723, 8.871, -14.945], [3.787, 1.189, -15.075], [1.179, 4.947, -14.126], [1.355, 8.69, -13.739], [1.423, 1.449, -13.732], [4.16, 3.177, -13.437], [4.18, 6.779, -13.274], [4.788, 10.476, -13.014], [0.16, 3.495, -11.962], [1.587, 6.24, -11.942], [3.131, 8.791, -11.898], [6.112, 0.012, -10.494], [4.689, 2.66, -10.408], [3.057, 5.327, -10.37], [3.058, 10.618, -10.373], [6.149, 5.335, -10.398], [1.593, 2.651, -10.391], [1.508, 7.995, -10.324], [4.63, 7.972, -10.323], [1.524, 0.872, -9.825], [3.134, 3.536, -9.804], [4.595, 0.885, -9.8], [0.05, 3.551, -9.737], [4.613, 6.198, -9.761], [6.142, 8.905, -9.782], [1.53, 6.216, -9.686], [3.075, 8.864, -9.689], [1.531, 0.88, -7.902], [4.608, 0.886, -7.898], [3.097, 3.549, -7.891], [0.022, 3.551, -7.878], [4.617, 6.21, -7.867], [6.148, 8.889, -7.875], [1.54, 6.219, -7.846], [3.079, 8.87, -7.844], [3.071, 1.774, -7.27], [-0.001, 1.772, -7.268], [1.556, 4.437, -7.251], [4.631, 4.434, -7.253], [6.15, 7.111, -7.242], [4.614, 9.773, -7.246], [1.537, 9.768, -7.25], [3.082, 7.1, -7.229], [3.079, 7.103, -5.343], [4.616, 9.772, -5.352], [3.075, 1.776, -5.365], [4.62, 4.436, -5.356], [-0.002, 7.106, -5.349], [1.536, 9.772, -5.354], [-0.0, 1.773, -5.365], [1.544, 4.437, -5.355], [4.616, 6.21, -4.718], [0.001, 8.88, -4.719], [4.613, 0.89, -4.725], [0.006, 3.546, -4.724], [1.538, 6.214, -4.72], [3.076, 8.882, -4.721], [1.539, 0.89, -4.724], [3.081, 3.549, -4.724], [4.614, 6.215, -2.832], [0.0, 8.879, -2.832], [4.614, 0.888, -2.832], [0.0, 3.552, -2.832], [1.538, 6.215, -2.832], [3.076, 8.879, -2.832], [1.538, 0.888, -2.832], [3.076, 3.552, -2.832], [6.152, 5.327, -2.209], [1.538, 7.991, -2.209], [0.0, 0.0, -2.209], [1.538, 2.664, -2.209], [3.076, 5.327, -2.209], [4.614, 7.991, -2.209], [3.076, 10.655, -2.209], [4.614, 2.664, -2.209], [6.152, 5.327, -0.315], [1.538, 7.991, -0.315], [0.0, 0.0, -0.315], [1.538, 2.664, -0.315], [3.076, 5.327, -0.315], [4.614, 7.991, -0.315], [3.076, 10.655, -0.315], [4.614, 2.664, -0.315], [4.614, 6.215, 0.315], [0.0, 8.879, 0.315], [4.614, 0.888, 0.315], [0.0, 3.552, 0.315], [1.538, 6.215, 0.315], [3.076, 8.879, 0.315], [1.538, 0.888, 0.315], [3.076, 3.552, 0.315], [4.614, 6.215, 2.203], [0.0, 8.879, 2.203], [4.614, 0.888, 2.203], [0.0, 3.552, 2.203], [1.538, 6.215, 2.203], [3.076, 8.879, 2.203], [1.538, 0.888, 2.203], [3.076, 3.552, 2.203], [3.076, 7.103, 2.826], [4.614, 9.767, 2.826], [3.076, 1.776, 2.826], [4.614, 4.44, 2.826], [0.0, 7.103, 2.826], [1.538, 9.767, 2.826], [0.0, 1.776, 2.826], [1.538, 4.44, 2.826], [3.076, 7.101, 4.723], [4.615, 9.767, 4.72], [3.077, 1.775, 4.722], [4.616, 4.438, 4.722], [0.0, 7.1, 4.722], [1.538, 9.767, 4.72], [0.001, 1.776, 4.724], [1.538, 4.438, 4.723], [4.615, 6.21, 5.354], [0.002, 8.877, 5.348], [4.614, 0.887, 5.354], [0.001, 3.551, 5.36], [1.538, 6.212, 5.354], [3.077, 8.878, 5.346], [1.54, 0.886, 5.354], [3.078, 3.549, 5.353], [0.002, 8.874, 7.235], [3.078, 8.876, 7.232], [1.541, 0.883, 7.244], [3.078, 3.549, 7.242], [4.614, 0.884, 7.243], [1.536, 6.211, 7.246], [0.002, 3.555, 7.254], [4.615, 6.208, 7.245], [0.001, 10.649, 7.863], [4.614, 7.985, 7.848], [1.543, 7.989, 7.856], [1.543, 2.66, 7.866], [3.079, 10.646, 7.867], [4.616, 2.659, 7.87], [3.073, 5.321, 7.867], [6.152, 5.329, 7.891], [-0.001, 10.648, 9.755], [4.607, 7.98, 9.734], [1.548, 2.663, 9.759], [1.551, 7.987, 9.746], [3.081, 10.641, 9.768], [4.617, 2.664, 9.767], [3.069, 5.327, 9.763], [6.149, 5.341, 9.81], [4.614, 0.883, 10.387], [1.542, 0.885, 10.368], [-0.002, 8.863, 10.35], [0.009, 3.549, 10.39], [4.591, 6.222, 10.394], [3.09, 8.869, 10.391], [3.084, 3.551, 10.406], [1.546, 6.235, 10.412], [4.631, 0.897, 12.267], [1.503, 0.889, 12.237], [-0.004, 8.786, 12.206], [0.048, 3.479, 12.261], [4.378, 6.335, 12.283], [3.095, 3.586, 12.301], [3.115, 8.754, 12.298], [1.7, 6.367, 12.319], [4.697, 9.777, 13.749], [3.053, 1.718, 13.764], [0.004, 1.733, 13.727], [4.742, 4.501, 13.725], [1.515, 9.742, 13.677], [1.482, 4.537, 13.73], [6.07, 7.025, 13.742], [3.567, 6.988, 15.515], [3.154, 3.65, 15.7], [3.028, 10.397, 15.749], [0.36, 8.655, 15.976], [0.35, 5.348, 16.096], [0.034, 1.715, 16.387], [2.671, 5.542, 17.556], [2.66, 8.441, 17.508], [2.616, 1.72, 17.353], [4.956, 3.796, 17.598], [5.038, 7.018, 17.692], [4.947, 10.198, 17.459], [1.264, 3.54, 18.718], [1.166, 7.041, 19.06], [1.207, 10.443, 18.602], [4.353, 1.631, 19.219], [4.367, 5.292, 19.693], [4.251, 8.814, 19.59], [1.986, 1.481, 20.5], [1.938, 5.158, 20.791], [1.904, 9.054, 20.786], [5.78, 3.206, 20.751], [5.697, 7.198, 21.014], [5.74, 10.675, 20.773], [3.389, 3.298, 21.888], [3.218, 7.071, 22.097], [3.462, 10.676, 22.106], [0.447, 1.654, 22.661], [0.168, 5.138, 22.678], [0.257, 8.962, 22.87], [2.679, 1.79, 24.013], [2.66, 4.969, 23.817], [2.703, 8.993, 23.978], [5.016, 3.244, 24.01], [5.028, 7.02, 23.99], [5.055, 10.857, 24.179], [1.127, 3.495, 25.296], [1.309, 6.957, 25.072], [1.323, 10.662, 25.407], [4.3, 1.869, 26.149], [4.284, 5.222, 25.814], [4.401, 8.72, 25.948], [1.875, 1.988, 27.285], [1.999, 5.284, 27.146], [1.92, 8.493, 27.128]]}}], "notes_on_the_results": {"notes": ["the search could add or remove atoms at the chemical potentials given, as if from a reservoir, and the interface energy includes what that gained; had the two crystals been their only source, with pure elements left over, the same cells would give 1.60 J/m², or less if those elements reacted in turn"]}, "run_times": ["structure search with the learned potential PET-MAD, 3 runs (153 to 216 atoms): 685 to 850 s each on 16 vCPUs (AMD EPYC, Intel Xeon).", "r²SCAN relaxation in our DFT code, 3 runs (153 to 216 atoms): 164 to 989 s each on 16 vCPUs (AMD EPYC, Intel Xeon).", "r²SCAN single point in our DFT code (202 atoms): 1,988 s on 16 vCPUs (Intel Xeon).", "r²SCAN single point in our DFT code, 2 runs (153 to 216 atoms): 350 to 407 s each on 16 vCPUs (Intel Xeon)."]}